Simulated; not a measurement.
{"material": "amorphous Al₀.₈Sc₀.₂O₁.₅ on monolayer WSe₂", "family": "amorphous insulators on monolayer channels", "design": {"channel": "WSe2", "host": "Al", "guest": "Sc", "share": 0.2, "nitrogen": 0}, "what": "one cell of amorphous Al₀.₈Sc₀.₂O₁.₅", "formula": "Al40Sc10O75", "method": "Quenched from the melt with the learned potential PET-MAD, which also gave the vibrations, and relaxed with its cell in r²SCAN (our DFT code). The gap with vibrations is from one snapshot, so its difference from the gap at rest is noisy. A gap is at Γ. It passes over one filled level for every 20 anions, and up to as many empty ones that are spread over fewer than ten atoms. Our DFT code is version 0.2.0, and VASP is version 6.6.1, in our patched build r10. PET-MAD gives forces in two ways, as the gradient of its energy and by a quicker direct prediction, which needn't agree with it. This cell was quenched with the gradient, and the glasses in the method's own check against measurements with the direct forces. The optical permittivity is from r²SCAN in VASP.", "check_against_measurements": {"summary": "This method failed its check, against 20 barriers for holes by photoemission on MoS₂ and WS₂ of one or more layers. A change of insulator was 1.31 eV off (root mean square), where 0.5 was allowed and predicting no change gives 1.28. The values were 1.0 eV off, and the worst, one each of TiO₂ and ZnO, 2.5 eV. Three changes of channel on silica were 0.95 eV off, against 0.57. Six conduction edges by internal photoemission were from 0.4 eV too low to 1.4 eV too high. These figures are from before hydrogen was tethered to the anions in the melt. The channel's gap, which the barrier for electrons subtracts, is unchecked, as are the density, the permittivity and the bonds.", "properties": {}}, "caveats": ["By our own rule, a cell is partly crystallised if its cations' strongest Bragg peak is over half a perfect crystal's. Glassy ones have 0.15 to 0.4 of it, and some lie between.", "The hybrid's gaps of these glasses can miss those of real films by about 2 eV either way. Silica's is 9.9 eV against a measured 8.9 (Afanas'ev and Stesmans, 2000)."], "quench_ps": 13.8, "partly_crystallised": false, "density_g_cm3": 3.052, "optical_permittivity_zz": 2.931, "gap_ev": {"r2scan": 4.641, "hse06": 5.749, "dielectric_dependent_pbe0": 7.392, "dielectric_dependent_pbe0_with_vibrations": 6.908}, "cations": {"Al": {"anions_around": 4.325, "median_bond_angstrom": 1.784}, "Sc": {"anions_around": 6.1, "median_bond_angstrom": 2.136}}, "largest_force_left_ev_angstrom": 0.017, "structure_from_learned_potential": {"lattice_angstrom": [[11.417, 0.0, 0.0], [0.0, 11.417, 0.0], [0.0, 0.0, 11.417]], "sites_fractional": [["O", 0.6616, 0.0552, 0.0331], ["O", 0.9748, 0.0596, 0.307], ["O", 0.4484, 0.9834, 0.6331], ["O", 0.7839, 0.9347, 0.3794], ["Al", 0.602, 0.0259, 0.6797], ["Sc", 0.0216, 0.6766, 0.2951], ["Al", 0.5118, 0.8248, 0.3024], ["Al", 0.7037, 0.4712, 0.0207], ["O", 0.4477, 0.7115, 0.1905], ["O", 0.0544, 0.7704, 0.1362], ["Al", 0.5861, 0.4061, 0.7708], ["Sc", 0.7139, 0.2047, 0.9323], ["Sc", 0.7007, 0.5973, 0.2876], ["O", 0.7732, 0.3705, 0.5705], ["O", 0.9457, 0.5684, 0.5557], ["O", 0.8134, 0.536, 0.9426], ["O", 0.4472, 0.7338, 0.5976], ["Al", 0.3021, 0.7481, 0.2501], ["Al", 0.1499, 0.812, 0.4762], ["Al", 0.1583, 0.2849, 0.9448], ["O", 0.1907, 0.6826, 0.5588], ["Al", 0.4567, 0.369, 0.9522], ["Al", 0.9862, 0.1536, 0.5652], ["Al", 0.2255, 0.4952, 0.2961], ["O", 0.5658, 0.4835, 0.6429], ["Al", 0.6759, 0.4037, 0.4565], ["Al", 0.4136, 0.9005, 0.0791], ["Al", 0.3316, 0.6353, 0.6063], ["O", 0.2559, 0.9128, 0.5247], ["O", 0.7456, 0.4123, 0.3179], ["O", 0.541, 0.3247, 0.447], ["O", 0.7705, 0.5896, 0.6919], ["O", 0.9562, 0.3104, 0.2414], ["Al", 0.0182, 0.1126, 0.0169], ["O", 0.1917, 0.37, 0.2126], ["Sc", 0.7985, 0.6981, 0.8287], ["O", 0.0606, 0.9793, 0.0756], ["O", 0.4261, 0.4432, 0.09], ["Al", 0.3431, 0.3421, 0.1739], ["Sc", 0.6134, 0.645, 0.6236], ["O", 0.981, 0.9521, 0.8585], ["O", 0.3579, 0.7969, 0.8373], ["O", 0.1135, 0.5441, 0.3834], ["Al", 0.4584, 0.458, 0.4324], ["Al", 0.8882, 0.7173, 0.5664], ["Al", 0.6965, 0.8736, 0.4918], ["Al", 0.0475, 0.3808, 0.1377], ["O", 0.2274, 0.0385, 0.7357], ["Al", 0.0986, 0.5549, 0.534], ["O", 0.4019, 0.1042, 0.4245], ["O", 0.1422, 0.4294, 0.6046], ["O", 0.7033, 0.3048, 0.7789], ["O", 0.2187, 0.0404, 0.2557], ["O", 0.5568, 0.9969, 0.8239], ["O", 0.4381, 0.3613, 0.7998], ["O", 0.9578, 0.6904, 0.9247], ["O", 0.9984, 0.7728, 0.4666], ["O", 0.3589, 0.238, 0.5997], ["Al", 0.0803, 0.0415, 0.7825], ["O", 0.1621, 0.8083, 0.3185], ["Al", 0.4849, 0.1994, 0.5193], ["Al", 0.4118, 0.1609, 0.0332], ["Al", 0.2974, 0.6503, 0.8729], ["O", 0.6333, 0.5624, 0.1276], ["O", 0.0262, 0.5398, 0.1549], ["O", 0.5896, 0.4546, 0.9202], ["O", 0.353, 0.5046, 0.5287], ["Al", 0.8388, 0.0791, 0.371], ["O", 0.8858, 0.797, 0.6979], ["O", 0.0482, 0.4029, 0.9806], ["O", 0.5927, 0.5418, 0.4236], ["O", 0.3976, 0.1941, 0.1881], ["O", 0.429, 0.6299, 0.9593], ["O", 0.7639, 0.1517, 0.2524], ["Al", 0.8605, 0.475, 0.6513], ["O", 0.4615, 0.9546, 0.219], ["O", 0.7757, 0.0963, 0.7637], ["O", 0.8413, 0.15, 0.5069], ["Al", 0.1453, 0.9102, 0.1845], ["Al", 0.0629, 0.3652, 0.7192], ["O", 0.3747, 0.0214, 0.9868], ["O", 0.0984, 0.2213, 0.0931], ["Al", 0.5001, 0.7439, 0.8842], ["O", 0.6499, 0.7709, 0.2687], ["O", 0.2358, 0.6167, 0.2006], ["O", 0.868, 0.1367, 0.0238], ["O", 0.8524, 0.6907, 0.2754], ["Sc", 0.9469, 0.8514, 0.9995], ["Al", 0.7633, 0.2198, 0.6527], ["Al", 0.7834, 0.0588, 0.1253], ["O", 0.6139, 0.7132, 0.7931], ["Al", 0.9672, 0.529, 0.9196], ["Al", 0.4806, 0.5897, 0.1004], ["Al", 0.1241, 0.6399, 0.0867], ["Al", 0.8037, 0.3049, 0.2208], ["O", 0.3698, 0.4359, 0.3085], ["O", 0.1166, 0.1628, 0.4808], ["O", 0.8271, 0.9113, 0.1394], ["Sc", 0.0916, 0.1719, 0.2869], ["Al", 0.7894, 0.8311, 0.2624], ["O", 0.5331, 0.2335, 0.977], ["O", 0.7423, 0.7269, 0.5053], ["Al", 0.8574, 0.9508, 0.7431], ["O", 0.9903, 0.029, 0.656], ["O", 0.7133, 0.9331, 0.6299], ["O", 0.9642, 0.4722, 0.7713], ["O", 0.612, 0.1615, 0.602], ["O", 0.3796, 0.7857, 0.3792], ["Al", 0.37, 0.0691, 0.2797], ["Sc", 0.3124, 0.3918, 0.6821], ["O", 0.7484, 0.3343, 0.0772], ["O", 0.9571, 0.2691, 0.6639], ["O", 0.1762, 0.6154, 0.9502], ["Al", 0.6449, 0.9389, 0.9369], ["O", 0.7761, 0.8709, 0.8924], ["O", 0.0832, 0.1576, 0.8846], ["Al", 0.4142, 0.8683, 0.5206], ["Sc", 0.2626, 0.0904, 0.5592], ["Sc", 0.3747, 0.969, 0.8008], ["O", 0.277, 0.8432, 0.1247], ["O", 0.5373, 0.8418, 0.9989], ["O", 0.5529, 0.8915, 0.4431], ["O", 0.3113, 0.2822, 0.002], ["O", 0.3104, 0.5735, 0.7438], ["O", 0.1884, 0.3364, 0.8008]]}, "structure_after_r2scan": {"lattice_angstrom": [[11.49, 0.145, -0.06], [0.145, 11.271, -0.048], [-0.06, -0.048, 11.466]], "sites_fractional": [["O", 0.6653, 0.054, 0.0301], ["O", 0.9789, 0.0549, 0.3119], ["O", 0.4415, 0.9813, 0.6332], ["O", 0.7816, 0.9329, 0.3789], ["Al", 0.5908, 0.0173, 0.675], ["Sc", 0.022, 0.6778, 0.2926], ["Al", 0.5105, 0.8262, 0.3029], ["Al", 0.7039, 0.4723, 0.0226], ["O", 0.4464, 0.7193, 0.1828], ["O", 0.0542, 0.7722, 0.1369], ["Al", 0.5813, 0.4082, 0.7739], ["Sc", 0.7129, 0.2041, 0.9307], ["Sc", 0.7027, 0.596, 0.2933], ["O", 0.7614, 0.3631, 0.5714], ["O", 0.9451, 0.5619, 0.5561], ["O", 0.8114, 0.5366, 0.9456], ["O", 0.4459, 0.7329, 0.5966], ["Al", 0.3009, 0.7507, 0.2495], ["Al", 0.1468, 0.8147, 0.4755], ["Al", 0.1612, 0.2841, 0.945], ["O", 0.1899, 0.6862, 0.5594], ["Al", 0.4573, 0.3684, 0.9556], ["Al", 0.9833, 0.1665, 0.5652], ["Al", 0.2287, 0.4962, 0.3014], ["O", 0.5495, 0.4871, 0.6498], ["Al", 0.6749, 0.3954, 0.451], ["Al", 0.4148, 0.8915, 0.0808], ["Al", 0.3311, 0.6368, 0.6069], ["O", 0.2533, 0.9149, 0.5215], ["O", 0.7464, 0.4084, 0.3174], ["O", 0.5396, 0.3211, 0.4459], ["O", 0.7686, 0.5756, 0.6908], ["O", 0.9583, 0.3113, 0.2396], ["Al", 0.0192, 0.117, 0.0173], ["O", 0.1944, 0.3707, 0.2162], ["Sc", 0.8005, 0.6924, 0.8226], ["O", 0.0587, 0.9811, 0.0747], ["O", 0.4257, 0.4455, 0.0911], ["Al", 0.3443, 0.3439, 0.1736], ["Sc", 0.6142, 0.6401, 0.6222], ["O", 0.9851, 0.9471, 0.8523], ["O", 0.361, 0.7996, 0.8381], ["O", 0.1133, 0.5443, 0.3843], ["Al", 0.4588, 0.459, 0.4336], ["Al", 0.8887, 0.7132, 0.5621], ["Al", 0.6951, 0.8714, 0.4895], ["Al", 0.0521, 0.3805, 0.1388], ["O", 0.2264, 0.0407, 0.7363], ["Al", 0.0982, 0.559, 0.534], ["O", 0.3969, 0.1028, 0.4244], ["O", 0.1499, 0.4389, 0.6109], ["O", 0.6957, 0.3015, 0.7777], ["O", 0.2173, 0.044, 0.2562], ["O", 0.5564, 0.9976, 0.8216], ["O", 0.4376, 0.3591, 0.8049], ["O", 0.9577, 0.6887, 0.9273], ["O", 0.9977, 0.7704, 0.4657], ["O", 0.3578, 0.2388, 0.5991], ["Al", 0.0796, 0.0421, 0.7813], ["O", 0.1607, 0.8118, 0.3193], ["Al", 0.4799, 0.1979, 0.5163], ["Al", 0.4155, 0.1584, 0.0366], ["Al", 0.3014, 0.6537, 0.8738], ["O", 0.6336, 0.5617, 0.1321], ["O", 0.0297, 0.5417, 0.1541], ["O", 0.59, 0.4524, 0.9238], ["O", 0.3497, 0.5061, 0.5246], ["Al", 0.8421, 0.0752, 0.3719], ["O", 0.8845, 0.793, 0.6942], ["O", 0.0522, 0.405, 0.9818], ["O", 0.5935, 0.5386, 0.4274], ["O", 0.3999, 0.1941, 0.1899], ["O", 0.4348, 0.6299, 0.9568], ["O", 0.7698, 0.15, 0.2507], ["Al", 0.8656, 0.4581, 0.6493], ["O", 0.4605, 0.9549, 0.2186], ["O", 0.781, 0.0973, 0.7624], ["O", 0.8398, 0.1504, 0.5068], ["Al", 0.1429, 0.9139, 0.1857], ["Al", 0.0709, 0.3773, 0.7223], ["O", 0.3783, 0.018, 0.989], ["O", 0.101, 0.2231, 0.0928], ["Al", 0.5041, 0.7425, 0.8814], ["O", 0.6484, 0.7703, 0.27], ["O", 0.2365, 0.6173, 0.2047], ["O", 0.8688, 0.1342, 0.0225], ["O", 0.852, 0.687, 0.2751], ["Sc", 0.9487, 0.8522, 0.9973], ["Al", 0.7468, 0.213, 0.6506], ["Al", 0.786, 0.0571, 0.1226], ["O", 0.6176, 0.7144, 0.7907], ["Al", 0.9638, 0.5276, 0.9242], ["Al", 0.4828, 0.591, 0.0993], ["Al", 0.1273, 0.6403, 0.0874], ["Al", 0.8072, 0.303, 0.2182], ["O", 0.3737, 0.4371, 0.3079], ["O", 0.1134, 0.1716, 0.4814], ["O", 0.8273, 0.9073, 0.1391], ["Sc", 0.0901, 0.1733, 0.2935], ["Al", 0.7864, 0.8289, 0.26], ["O", 0.5339, 0.2313, 0.9812], ["O", 0.7433, 0.722, 0.5016], ["Al", 0.8555, 0.948, 0.7469], ["O", 0.9937, 0.0411, 0.6542], ["O", 0.7086, 0.9297, 0.6288], ["O", 0.9665, 0.4795, 0.7759], ["O", 0.6046, 0.1544, 0.6008], ["O", 0.381, 0.7839, 0.3773], ["Al", 0.3674, 0.0705, 0.2789], ["Sc", 0.3165, 0.3945, 0.6837], ["O", 0.7506, 0.3335, 0.0765], ["O", 0.9604, 0.2974, 0.6508], ["O", 0.1854, 0.622, 0.9544], ["Al", 0.6452, 0.9372, 0.9339], ["O", 0.7786, 0.8726, 0.8867], ["O", 0.0814, 0.1589, 0.8848], ["Al", 0.4111, 0.8669, 0.5186], ["Sc", 0.2586, 0.0926, 0.5612], ["Sc", 0.3734, 0.9728, 0.8041], ["O", 0.2741, 0.8467, 0.1254], ["O", 0.5421, 0.8399, 0.9971], ["O", 0.5505, 0.8911, 0.4445], ["O", 0.3126, 0.2819, 0.0047], ["O", 0.3123, 0.5771, 0.7442], ["O", 0.193, 0.3347, 0.8022]]}, "run_times": ["r²SCAN and HSE06 on the channel in our DFT code, 2 runs (3 to 12 atoms): 24 to 45 s each on 16 vCPUs (AMD EPYC, Intel Xeon).", "melt and quench of the film with PET-MAD, 16 runs (152 atoms): 2,308 to 3,425 s each on 4 vCPUs (AMD EPYC).", "relaxation of the sheet on the film with PET-MAD and D3, 16 runs (188 atoms): 581 to 938 s each on 4 vCPUs (AMD EPYC).", "r²SCAN+rVV10 relaxation of the stack in our DFT code, 16 runs (188 atoms): 78 to 265 s each on 16 vCPUs (AMD EPYC, Intel Xeon).", "melt, quench and vibrations of the glass with PET-MAD, on its energy's gradient, 6 runs (125 atoms): 2,497 to 2,616 s each on 4 vCPUs (Intel Xeon).", "r²SCAN relaxation of the glass in our DFT code, 6 runs (125 atoms): 159 to 371 s each on 16 vCPUs (Intel Xeon).", "levels of the glass in our DFT code, once with HSE06 and twice with dielectric-dependent PBE0, 6 runs (125 atoms): 276 to 1,041 s each on 16 vCPUs (Intel Xeon)."]}